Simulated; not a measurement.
{"formula": "Sr5Ca3MnFe7O24", "space_group": "Cm", "property": "orbital make-up of the electronic states", "method": {"name": "r²SCAN+U (U = 1.7 eV on Mn and 2.5 eV on Fe), with Löwdin's projections of the states", "program": "our DFT code", "known_error": "In our tests on eleven compounds of Cr to Ni, VASP's U, which acts on other orbitals than our DFT code's, gave the d states 1 to 9 points more of the valence edge, in one made the lowest empty state another band's, and moved the d states' centre up by up to 0.4 eV and the anion's p down by up to 0.6 in the five where those were compared, while another choice of orbitals often changes a share by 10 to 60% of itself."}, "notes": ["Our DFT code projects the states on free atoms' orbitals, made orthogonal by Löwdin's method, and our own script averages over energy, so counts and shares are approximate.", "A shell's centre is the mean energy of the middle 80% of its filled states, over all its element's atoms, and its marks are the means around their 10% and 90% points. Its count includes its share of the bonds, so a formally empty shell has one too.", "What a shell has below the lowest energy that is counted, as in the 2s bands of N, O and F, is left out, so its count can be short.", "Energies are from the Fermi level, and states are counted down to −12 eV. A shell may have gaps between its marks, so its centre is a mean and needn't be a level. Weight in a distant band can pull a mark far out, and the centre too.", "The U lowers the filled states of the shell that it acts on and raises the empty ones, so these figures depend on its size.", "Densities of states are of both spins, and are converged to about 5%, except beside narrow peaks and in dips. Those at the Fermi level are averaged over about 0.1 eV, so beside a steep edge they take in its tail.", "The rest of the states lies in shells that aren't named, such as most elements' outer s, or in no orbital, as between the atoms. Most metals' empty p shells aren't projected on, so their neighbours' counts and shares take in part of that weight.", "The empty d shells of Sr and Ca are projected on for the shares, and not for the counts.", "The d shells of Sr and Ca are wide enough to take in part of the neighbours' states, so their weight at the Fermi level can be too high.", "The remaining notes are on the crystal's structure and ground state.", "r²SCAN+U can choose the wrong magnetic order, or give one to a crystal that really has none."], "caution": "The crystal's structure or ground state is in some doubt; see the notes after the results.", "values": {"filled_shells": {"Mn 3d": {"electrons_per_atom": 4.8, "centre_eV": -4.0, "lower_mark_eV": -5.5, "upper_mark_eV": -1.1}, "Fe 3d": {"electrons_per_atom": 5.6, "centre_eV": -6.02, "lower_mark_eV": -7.4, "upper_mark_eV": -2.3}, "O 2p": {"electrons_per_atom": 5.1, "centre_eV": -2.62, "lower_mark_eV": -5.6, "upper_mark_eV": -0.8}}, "states_at_the_fermi_level_per_eV_per_atom": 0.097, "mean_states_per_eV_per_atom_in_ranges_from_the_fermi_level": {"−1.5 to 0 eV": 0.69, "−0.3 to 0 eV": 0.15, "0 to 0.3 eV": 0.098, "0 to 1.5 eV": 0.12}, "shares_at_the_fermi_level_percent": {"O 2p": 76, "Fe 3d": 18, "Mn 3d": 1, "the rest": 4}, "states_at_the_fermi_level_per_eV_per_atom_of_its_element": {"Sr 4d": 0.003, "Ca 3d": 0.003, "Mn 3d": 0.051, "Fe 3d": 0.1, "O 2p": 0.12}}, "structure": {"cell": {"a": 10.855, "b": 10.783, "c": 7.614, "beta": 89.99}, "sites": [["Sr", "2a", 0.0009, 0, 0.0008], ["Sr", "2a", 0.0001, 0, 0.4994], ["Sr", "2a", 0.5, 0, 0], ["Sr", "4b", 0.2483, 0.2501, 0.0005], ["Ca", "2a", 0.4975, 0, 0.4983], ["Ca", "4b", 0.25, 0.2478, 0.4986], ["Mn", "2a", 0.2502, 0, 0.2529], ["Fe", "2a", 0.2502, 0, 0.7472], ["Fe", "2a", 0.7477, 0, 0.2527], ["Fe", "2a", 0.7482, 0, 0.7469], ["Fe", "4b", 0.4996, 0.2492, 0.2526], ["Fe", "4b", 0.4999, 0.2491, 0.7468], ["O", "2a", 0.2684, 0, 0.001], ["O", "2a", 0.2299, 0, 0.499], ["O", "2a", 0.7235, 0, 0.4984], ["O", "2a", 0.7671, 0, 0.0015], ["O", "4b", 0.1231, 0.3751, 0.7673], ["O", "4b", 0.1234, 0.1264, 0.7667], ["O", "4b", 0.1242, 0.3767, 0.2332], ["O", "4b", 0.1252, 0.1249, 0.2338], ["O", "4b", 0.3702, 0.3733, 0.2748], ["O", "4b", 0.3743, 0.1242, 0.2809], ["O", "4b", 0.372, 0.3716, 0.7241], ["O", "4b", 0.3764, 0.1258, 0.7194], ["O", "4b", 0.5264, 0.2485, 0.5025], ["O", "4b", 0.4813, 0.2489, 0.9969]], "relaxed_in": "r²SCAN+U (U = 1.7 eV on Mn and 2.5 eV on Fe)", "starting_structure": "a calculated one from the Materials Project"}, "ground_state": {"method": "r²SCAN+U", "program": "our DFT code", "energy_above_hull_meV_per_atom": 19, "magnetic_order": "ferromagnetic"}, "notes_on_the_results": {"notes": ["Within 1.5 eV of the Fermi level the density of states, per eV and atom and averaged over about 0.1 eV, is highest (1.19) at −1.30 eV. It stays above half of that from −2.83 to −0.58 eV, which reaches beyond those 1.5 eV. Within 1.5 eV of the Fermi level it is lowest (0.060) at +0.40 eV.", "The remaining notes are on the crystal's structure and ground state.", "The electrons with a U may settle in several states, and this is the lowest that a search found in this cell.", "The crystal comes out as a metal with its U, which suits insulators: a U favours moments, and an order of charges or orbitals that would open a gap can be missed."]}, "run_times": {"this_property": ["Our DFT code, r²SCAN+U single point with density of states, 2 runs (40 atoms, 5×5×5 k-mesh, 9×9×9 k-mesh for the density of states, spin-polarised): 14 to 15 min each on 16 vCPUs (AMD EPYC).", "Of these, the runs added for the analysis of the shells (methods run: r²SCAN+U) used 3.8 vCPU-hours.", "Of these, the runs added for the analysis of the Fermi level (methods run: r²SCAN+U) used 4.0 vCPU-hours.", "A calculation may also rest on runs that weren't added for it."]}}